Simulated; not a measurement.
{"formula": "CoGa", "space_group": "Pm-3m", "property": "dilute substitutional solute", "of": {"solute": "Ba"}, "method": {"name": "r²SCAN supercell, relaxed in a fixed cell and corrected for its strain", "program": "dft", "known_error": "In pure non-magnetic metals, plain r²SCAN missed 22 measured heats of solution by 0.13 eV on average and up to 0.5, 32 changes of volume by 0.6 Å³ and up to 3.8, with transition metals' the worst, and 18 bindings with a vacancy by 0.07 eV and up to 0.2, and all three heats at saturation were 0.3 to 0.7 eV too high; no compound was checked; no magnet was checked in this functional."}, "notes": ["One atom of Ba took the place of one of Ga or Co in an antiferromagnetic supercell of 64 atoms that repeats every 9.9 Å, and the atoms were relaxed in the fixed cell. Each of two unlike sites was calculated.", "The remaining notes are on the crystal's structure and ground state.", "r²SCAN can give a metal moments that are too large, or that the real one lacks, and can choose the wrong order."], "caution": "Some of these results are doubtful; see the notes after them.", "values": {"replaces": "Ga", "heat_of_solution_from_its_element_eV": 5.73, "chemical_potential_of_the_replaced_atom_for_that_heat_from_its_element_eV": -0.38, "heat_of_solution_at_saturation_eV": 6.77, "change_of_volume_Å3_per_solute_atom": 19.6}, "structure": {"cell": {"a": 2.856}, "sites": [["Co", "1a", 0, 0, 0], ["Ga", "1b", 0.5, 0.5, 0.5]], "relaxed_in": "r²SCAN", "starting_structure": "a measured one from the Crystallography Open Database"}, "ground_state": {"method": "r²SCAN", "program": "dft", "energy_above_hull_meV_per_atom": 0, "magnetic_order": "antiferromagnetic"}, "notes_on_the_results": {"notes": ["Its heat of solution on Ga is 5.73 eV, counted from bcc Ba (space group Im-3m). That is for the growth of the host that favours the solute most, with a chemical potential, counted from the element at 0 K, of −0.38 eV for Ga, in equilibrium with elemental Co. The heat would be 7.47 eV on Co, in the growth that favours each. So those differences needn't be site preferences. The Ba prefers the site of Ga to that of Co by 1.88 eV where the host is grown poorest in Ga, and the site of Ga to that of Co by 1.59 eV where it is poorest in Co. At saturation the heat on Ga is 6.77 eV, with chemical potentials, counted from the elements at 0 K, of −1.03 eV for Ba and −0.38 eV for Ga, in equilibrium with elemental Co and solid BaGa₄ from the Materials Project. The higher the heat at saturation, the less dissolves.", "With the Ba on Ga, relaxing moves the nearest atoms: 8 Co by 0.13 Å outwards; 6 Ga by 0.10 Å outwards. The Ba stays on the site, and as nearest neighbours has 8 Co at 2.61 Å and 6 Ga at 2.91 to 2.97 Å. By the cell's stress and the host's bulk modulus, each atom of Ba would swell the crystal by 19.6 Å³, or 168% of a mean atom's volume. For the fixed cell's strain, 0.19 eV has been taken off its energy there. For a large misfit, larger cells changed the heats by up to 0.2 eV in our three tests, and may change them by more. The Ba has next to no moment.", "With the Ba on Co, a check fails. It changes the moments of atoms over 5.6 Å away by up to 0.3 μB, so the supercell has left the crystal's magnetic state. That bears only on a much dearer site's figure.", "No site between the atoms was calculated. Each cell was relaxed again after the Ba had been pushed 0.3 Å off its place, so that no symmetry could hold it. That gained no more than 0.02 eV. A lower form may still have been missed. Zero-point motion and the entropy of vibrations are left out.", "The remaining notes are on the crystal's structure and ground state.", "In its magnetic order, a distortion strains the crystal by up to 1.9%, which is averaged out in the structure that is given."]}, "run_times": {"this_property": ["Choice of a supercell: 3 s on 16 vCPUs (Intel Xeon).", "r²SCAN single point (4 atoms, 3,072 k-points, spin-polarised): 13 s on 4 vCPUs (AMD EPYC).", "r²SCAN single point, 2 runs (4 atoms, 3,072 k-points, spin-polarised): 9 to 15 s each on 4 vCPUs (AMD EPYC).", "r²SCAN single point, 2 runs (64 atoms, 192 k-points, spin-polarised): 2.5 to 3.8 min each on 16 vCPUs (AMD EPYC).", "r²SCAN relaxation in a fixed cell, 6 runs (64 atoms, 3×3×3 k-mesh, spin-polarised): from 30 s (4 steps) to 5.4 min (5 steps) on 16 vCPUs (AMD EPYC), summing to 15 min.", "Together these used 5.8 vCPU-hours.", "Its runs, timed or not, include those on the perfect crystal, but not any shared ones behind its elements' energies and its competing phases."]}}